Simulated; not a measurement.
{"formula": "Cs2KCo(CN)6", "space_group": "P2_1/c", "property": "Bader charges", "method": {"name": "r²SCAN, with Bader's analysis of the density", "program": "our DFT code", "known_error": "In our tests on over 100 crystals, our DFT code's and VASP's mean charges of an element differed by 0.01 e in the median, and by about 0.3 e at most, in perchlorates, where our DFT code's match a calculation with all the electrons."}, "notes": ["A Bader charge is not an oxidation state: in a salt it's usually smaller, and in an alloy it also counts how the atoms share the space.", "Our own script averages the atoms' charges, and gives any maximum of the density on a bond between two like atoms of a non-metal or metalloid to those atoms.", "The remaining notes are on the crystal's structure and ground state.", "The gap in r²SCAN is typically 20 to 30% too narrow, by our tests.", "r²SCAN puts the magnetic metals Cr, Fe and Co too low in energy beside many of their compounds, so this crystal's energy above the hull may be too high."], "values": {"mean_charges_e": {"Cs": 0.91, "K": 0.89, "Co": 1.01, "C": 0.86, "N": -1.48}, "mean_basin_volumes_Å3": {"Cs": 40.1, "K": 21.0, "Co": 7.7, "C": 10.6, "N": 24.6}}, "structure": {"cell": {"a": 7.655, "b": 8.116, "c": 13.365, "beta": 124.32}, "sites": [["Cs", "4e", 0.2251, 0.0698, 0.7482], ["K", "2a", 0, 0, 0], ["Co", "2d", 0.5, 0, 0.5], ["C", "4e", 0.2693, 0.1263, 0.4686], ["C", "4e", 0.3362, 0.6918, 0.9597], ["C", "4e", 0.4099, 0.0225, 0.3382], ["N", "4e", 0.1236, 0.2035, 0.4469], ["N", "4e", 0.2325, 0.6903, 0.4335], ["N", "4e", 0.355, 0.0398, 0.2381]], "relaxed_in": "r²SCAN", "starting_structure": "a calculated one from the Materials Project"}, "ground_state": {"method": "r²SCAN", "program": "our DFT code", "energy_above_hull_meV_per_atom": 25, "magnetic_order": "none"}, "notes_on_the_results": {"notes": ["The basins leave out 7% of the cell, where the density is under 0.001 electrons per bohr³."]}, "run_times": {"this_property": ["Our DFT code, r²SCAN single point with Bader charges (32 atoms, 60 k-points): 31 s on 16 vCPUs (AMD EPYC)."]}}